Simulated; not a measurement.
{"formula": "LiInAl2Cl8", "space_group": "P-3m1", "property": "refractive index and optical absorption", "method": {"name": "r²SCAN+rVV10 by independent particles, moved to HSE06's gap, without excitons, local fields, phonons or spin–orbit coupling", "program": "dft", "known_error": "In our tests on 54 crystals with direct gaps over 1.2 eV, it missed the refractive index measured below the gap by 3% on average, while Abbe numbers were about a quarter too high, and absorption near the edge was often only half the measured."}, "notes": ["The onsets rest on HSE06's gap, which is too narrow in such halides, and leave out excitons, which lower a real edge and so take back part of that error. In our tests on five, that gap lay from 1.5 eV under the measured edge of absorption to 0.3 above it.", "The remaining notes are on the crystal's structure and ground state.", "The gap of a halide in r²SCAN+rVV10 is typically 25 to 35% too narrow, by our tests."], "caution": "Some of these results are doubtful; see the notes after them.", "structure": {"cell": {"a": 6.925, "c": 8.319}, "sites": [["Li", "1a", 0, 0, 0], ["In", "1b", 0, 0, 0.5], ["Al", "2d", "1/3", "2/3", 0.2831], ["Cl", "2d", "1/3", "2/3", 0.5384], ["Cl", "6i", 0.1655, 0.8345, 0.1931]], "relaxed_in": "r²SCAN+rVV10", "starting_structure": "a calculated one from the Alexandria database"}, "values": {"refractive_index_at_long_wavelengths": 1.68, "electronic_permittivity": 2.83, "refractive_index_at_589_nm": 1.71, "refractive_index_at_589_nm_by_polarisation": {"across c": 1.7, "along c": 1.73}, "birefringence_at_long_wavelengths": 0.022, "birefringence_at_589_nm": 0.022, "abbe_number": 32, "onset_of_direct_absorption_at_1_per_μm_eV": 5.39, "onset_above_band_gap_eV": 0.05, "onset_of_direct_absorption_at_10_per_μm_eV": 5.42, "direct_absorption_at_589_nm_per_μm": 0, "efficiency_of_an_ideal_solar_cell_0.5_μm_thick_by_direct_absorption_percent": 0.0}, "ground_state": {"method": "r²SCAN+rVV10", "program": "dft", "energy_above_hull_meV_per_atom": 49, "magnetic_order": "none"}, "notes_on_the_results": {"notes": ["Every transition is moved up by 0.65 eV, which makes the least direct gap 5.39 eV, as in HSE06. The band gap in HSE06 is 5.34 eV, and without phonons nothing is absorbed between the two.", "The transition across r²SCAN+rVV10's least direct gap, at L, is allowed: its Kane energy 2|p|²/m is 1.52 eV, as a mean over polarisations (2.3 across c and 0.04 along c).", "Some polarisation reaches 1 per μm at 5.39 eV, and at 5.80 eV all of them do, a spread of 0.41 eV. By axis, it is first reached at 5.39 eV across c and 5.80 eV along c.", "Up to 12 eV, the mean ε₂, smoothed by 0.1 eV, has 6 peaks, of which the lowest in energy and the most prominent are 2.2 at 5.6 eV, 2.4 at 5.9 eV, 2.4 at 6.7 eV and 3.9 at 10.3 eV.", "Spin–orbit coupling, which is left out, narrows the band gap by 0.06 eV, and may move the onsets by as much."]}, "run_times": {"this_property": ["HSE06 single point with band energies (12 atoms, 18 k-points, bands at 2 k-points): 19 s on 16 vCPUs (Intel Xeon).", "r²SCAN+rVV10 single point with independent-particle optics (12 atoms, 4×4×4 k-mesh, 101 bands, k·p interpolation between the k-points): 69 s on 4 vCPUs (Intel Xeon).", "r²SCAN+rVV10 single point with independent-particle optics (12 atoms, 4×4×4 k-mesh, 1 k-point for the optics, 34 empty bands): 31 s on 4 vCPUs (Intel Xeon).", "Together these used 12 vCPU-minutes."]}}